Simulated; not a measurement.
{"pair": "Ne–Ba", "atomic_numbers": [10, 56], "series": ["Short-range repulsion between Ne and another atom", "Short-range repulsion between Ba and another atom"], "about": "The energy of two neutral atoms as they're pushed together, over that of the separate atoms in the same method. It sets how an ion scatters and slows in plasma etching, sputtering and implantation. Each value is that of the lowest electronic state found with the nuclei at rest. A real collision can be too fast to stay in that state, and can eject electrons, and in a solid the neighbours change the last few eV.", "method": "All-electron calculations in PySCF, spin-unrestricted, with scalar relativity (spin-free X2C), Gaussian nuclei, density fitting and no spin–orbit coupling. The basis is Dyall's uncontracted all-electron triple-zeta one, to which we added even-tempered diffuse functions, and d and f functions in its gaps. It has no counterpoise correction. Of the functionals, r²SCAN is the main one, and only ωB97M-V has a term for dispersion.", "search": "At each distance r²SCAN searched the spins and the numbers of filled σ, π, δ and φ orbitals, in the like double-zeta basis, with real orbitals and the symmetry C2v. It moved one electron at a time, tried the neighbouring distances' configurations and orbitals, and tried opposite spins on the two atoms. The other methods ranked up to twelve of its configurations within 2 eV of its lowest, in that basis. Its own lowest few and each of theirs were then run in the triple-zeta basis, where each method gives its lowest. They all start from r²SCAN's orbitals, so they can miss a state that it puts higher or lacks, as where Hartree–Fock would part the two spins further, or slide into another of the same symmetry. No solution's stability was tested, so one may be a saddle point, and too high. For each free atom, up to eight within 2 eV were run in every method. A d-block atom was also run from every high-spin filling of its s and d orbitals, and of their hybrids. Under about 100 eV, Hartree–Fock then made a like search of its own for the pair, and gives the lower of its two results. MP2 and CCSD(T) weren't run on that search's states.", "correlated_methods": "CCSD(T) is unrestricted MP2 in the triple-zeta basis, plus the difference between CCSD(T) and MP2 in the double-zeta one, without its highest empty orbitals. For the pair it's the lowest over the configurations that are lowest in r²SCAN, ωB97M-V or MP2. A run with an amplitude over 0.6 has broken down, and isn't counted, for the pair or for an atom. CCSD(T) also needs the same Hartree–Fock determinant in both bases. So under 100 eV it isn't given where a jump in the difference between their MP2 correlation energies suggests otherwise, as at about 0.2% of points. MP2 and CCSD(T) correlate the outer 36 of the 66 electrons, and are given only at distances where a gap still lies between those and the rest. In MP2 tests of four heavy pairs that freeze shallow shells, that raised the repulsion by up to 4% at 20 to 110 eV, and by up to 16% at a few eV.", "formulas": "ZBL, Kr–C and Molière aren't calculations of this pair. They're the general screened Coulomb formulas that simulators of sputtering and implantation use, with the last two on Firsov's screening length, as in SDTrimSP's manual (Mutzke et al., report IPP 2019-02).", "numerical_checks": "A sample of 89 pairs was searched again, about twice as widely. Atoms with open d shells are the hardest to search, and there is one such atom in 39 of those pairs, and two in 14. Of the sample's 1845 distances, the second search was over 0.05 eV lower at 5 (at worst by 0.08 eV, for Mg–La at 2.2 Å, or 4% of its energy of 2.11 eV), and the first at 4 (at worst by 0.12 eV, for Br–Zr at 2 Å, or 7.1% of its energy of -1.67 eV). At 24 test geometries of 12 pairs, a much finer grid, exact integrals on the same density, and dropping fewer nearly dependent functions each moved r²SCAN's repulsion by at most 0.004 eV, and at most 0.7%.", "lab_check": "This sort of pair hasn't been checked against measurements, which we have only for pairs of noble gases. Pairs of noble gases missed our check against 26 curves of 14 pairs, which were fitted to the scattering of fast beams between 1954 and 1974, and mostly come from one review (Leonas, Sov. Phys. Usp. 15, 266 (1973)). At the middles of those curves, from 0.4 to 78 eV, r²SCAN's closest approach is off by a mean 5.4% (the mark was 5%, the signed mean is +3.7% and the worst 13%), CCSD(T)'s by 5.4% and the ZBL formula's by 9.7%. In its changes between pairs, of a mean 0.61 Å, r²SCAN is off by 21% (the mark was a third), with the right sign in 219 of the 222 over 0.1 Å.", "doubts": ["Some of these results are doubtful; see the notes after them."], "free_atoms_in_r²SCAN": {"Ne": {"spin": 0, "highest_filled_level_eV": -13.97}, "Ba": {"spin": 0, "highest_filled_level_eV": -3.21}}, "energies_eV": [{"distance_Å": 0.2, "r²SCAN": 9816.3, "LDA": 9799.2, "PBE0": 9813.8, "ωB97M-V": 9817.5, "Hartree–Fock": 9831.0, "MP2": 9823.7, "CCSD(T)": 9824.7, "ZBL": 10039.5, "Kr–C": 9718.8, "Molière": 9452.0}, {"distance_Å": 0.25, "r²SCAN": 6044.5, "LDA": 6029.6, "PBE0": 6043.0, "ωB97M-V": 6046.1, "Hartree–Fock": 6059.0, "MP2": 6050.5, "CCSD(T)": 6052.0, "ZBL": 6195.7, "Kr–C": 6032.4, "Molière": 6002.8}, {"distance_Å": 0.3, "r²SCAN": 4013.0, "LDA": 3999.7, "PBE0": 4012.1, "ωB97M-V": 4015.2, "Hartree–Fock": 4028.2, "MP2": 4019.1, "CCSD(T)": 4020.7, "ZBL": 4046.7, "Kr–C": 3962.7, "Molière": 4072.0}, {"distance_Å": 0.35, "r²SCAN": 2792.6, "LDA": 2780.5, "PBE0": 2792.2, "ωB97M-V": 2795.3, "Hartree–Fock": 2806.9, "MP2": 2799.1, "CCSD(T)": 2800.8, "ZBL": 2756.6, "Kr–C": 2709.9, "Molière": 2891.4}, {"distance_Å": 0.4, "r²SCAN": 1979.1, "LDA": 1969.1, "PBE0": 1978.6, "ωB97M-V": 1981.5, "Hartree–Fock": 1991.7, "MP2": 1985.4, "CCSD(T)": 1986.0, "ZBL": 1940.6, "Kr–C": 1910.8, "Molière": 2120.8}, {"distance_Å": 0.45, "r²SCAN": 1428.9, "LDA": 1420.7, "PBE0": 1428.7, "ωB97M-V": 1431.4, "Hartree–Fock": 1439.8, "MP2": 1434.7, "CCSD(T)": 1435.1, "ZBL": 1402.9, "Kr–C": 1380.7, "Molière": 1592.5}, {"distance_Å": 0.5, "r²SCAN": 1056.8, "LDA": 1049.5, "PBE0": 1056.7, "ωB97M-V": 1059.1, "Hartree–Fock": 1067.4, "MP2": 1062.4, "CCSD(T)": 1062.8, "ZBL": 1036.5, "Kr–C": 1018.0, "Molière": 1216.9}, {"distance_Å": 0.6, "r²SCAN": 622.0, "LDA": 615.4, "PBE0": 622.1, "ωB97M-V": 623.9, "Hartree–Fock": 632.4, "MP2": 626.6, "CCSD(T)": 627.1, "ZBL": 595.6, "Kr–C": 581.3, "Molière": 737.2}, {"distance_Å": 0.7, "r²SCAN": 384.8, "LDA": 379.7, "PBE0": 384.5, "ωB97M-V": 385.7, "Hartree–Fock": 392.6, "MP2": 387.6, "CCSD(T)": 388.1, "ZBL": 360.5, "Kr–C": 349.4, "Molière": 461.8}, {"distance_Å": 0.8, "r²SCAN": 236.0, "LDA": 232.1, "PBE0": 235.9, "ωB97M-V": 236.8, "Hartree–Fock": 242.0, "MP2": 238.0, "CCSD(T)": 238.4, "ZBL": 226.8, "Kr–C": 218.3, "Molière": 296.0}, {"distance_Å": 0.9, "r²SCAN": 145.9, "LDA": 143.0, "PBE0": 145.8, "ωB97M-V": 146.5, "Hartree–Fock": 150.0, "MP2": 147.3, "CCSD(T)": 147.4, "ZBL": 147.0, "Kr–C": 140.5, "Molière": 192.9}, {"distance_Å": 1.0, "r²SCAN": 92.55, "LDA": 90.35, "PBE0": 92.59, "ωB97M-V": 93.12, "Hartree–Fock": 95.42, "MP2": 93.64, "CCSD(T)": 93.67, "ZBL": 97.62, "Kr–C": 92.5, "Molière": 127.3}, {"distance_Å": 1.1, "r²SCAN": 60.8, "LDA": 59.05, "PBE0": 60.86, "ωB97M-V": 61.27, "Hartree–Fock": 62.99, "MP2": 61.69, "CCSD(T)": 61.67, "ZBL": 66.16, "Kr–C": 61.98, "Molière": 84.9}, {"distance_Å": 1.2, "r²SCAN": 41.31, "LDA": 39.86, "PBE0": 41.37, "ωB97M-V": 41.7, "Hartree–Fock": 43.13, "MP2": 42.05, "CCSD(T)": 42.03, "ZBL": 45.65, "Kr–C": 42.1, "Molière": 57.08}, {"distance_Å": 1.3, "r²SCAN": 28.78, "LDA": 27.52, "PBE0": 28.83, "ωB97M-V": 29.11, "Hartree–Fock": 30.38, "MP2": 29.4, "CCSD(T)": 29.39, "ZBL": 32.01, "Kr–C": 28.91, "Molière": 38.65}, {"distance_Å": 1.4, "r²SCAN": 20.31, "LDA": 19.18, "PBE0": 20.33, "ωB97M-V": 20.58, "Hartree–Fock": 21.73, "MP2": 20.8, "CCSD(T)": 20.82, "ZBL": 22.77, "Kr–C": 20.02, "Molière": 26.33}, {"distance_Å": 1.5, "r²SCAN": 14.34, "LDA": 13.33, "PBE0": 14.35, "ωB97M-V": 14.57, "Hartree–Fock": 15.58, "MP2": 14.72, "CCSD(T)": 14.77, "ZBL": 16.42, "Kr–C": 13.96, "Molière": 18.02}, {"distance_Å": 1.6, "r²SCAN": 10.07, "LDA": 9.17, "PBE0": 10.07, "ωB97M-V": 10.25, "Hartree–Fock": 11.13, "MP2": 10.37, "CCSD(T)": 10.42, "ZBL": 11.99, "Kr–C": 9.794, "Molière": 12.39}, {"distance_Å": 1.8, "r²SCAN": 4.823, "LDA": 4.174, "PBE0": 4.844, "ωB97M-V": 4.958, "Hartree–Fock": 5.581, "MP2": 5.035, "CCSD(T)": 5.071, "ZBL": 6.615, "Kr–C": 4.885, "Molière": 5.928}, {"distance_Å": 2.0, "r²SCAN": 2.236, "LDA": 1.8, "PBE0": 2.283, "ωB97M-V": 2.343, "Hartree–Fock": 2.77, "MP2": 2.415, "CCSD(T)": 2.426, "ZBL": 3.792, "Kr–C": 2.472, "Molière": 2.871}, {"distance_Å": 2.2, "r²SCAN": 1.029, "LDA": 0.744, "PBE0": 1.087, "ωB97M-V": 1.113, "Hartree–Fock": 1.413, "MP2": 1.186, "CCSD(T)": 1.179, "ZBL": 2.245, "Kr–C": 1.264, "Molière": 1.404}, {"distance_Å": 2.4, "r²SCAN": 0.494, "LDA": 0.304, "PBE0": 0.549, "ωB97M-V": 0.557, "Hartree–Fock": 0.778, "MP2": 0.626, "CCSD(T)": 0.613, "ZBL": 1.363, "Kr–C": 0.652, "Molière": 0.693}, {"distance_Å": 2.6, "r²SCAN": 0.267, "LDA": 0.13, "PBE0": 0.31, "ωB97M-V": 0.309, "Hartree–Fock": 0.483, "MP2": 0.372, "CCSD(T)": 0.358, "ZBL": 0.845, "Kr–C": 0.339, "Molière": 0.344}, {"distance_Å": 2.8, "r²SCAN": 0.171, "LDA": 0.06, "PBE0": 0.196, "ωB97M-V": 0.194, "Hartree–Fock": 0.337, "MP2": 0.248, "CCSD(T)": 0.237, "ZBL": 0.532, "Kr–C": 0.177, "Molière": 0.172}, {"distance_Å": 3.0, "r²SCAN": 0.127, "LDA": 0.026, "PBE0": 0.134, "ωB97M-V": 0.131, "Hartree–Fock": 0.254, "MP2": 0.178, "CCSD(T)": 0.172, "ZBL": 0.339, "Kr–C": 0.093, "Molière": 0.086}, {"distance_Å": 3.25, "r²SCAN": 0.097, "LDA": 0.002, "PBE0": 0.085, "ωB97M-V": 0.081, "Hartree–Fock": 0.186, "MP2": 0.12, "CCSD(T)": 0.12, "ZBL": 0.196, "Kr–C": 0.042, "Molière": 0.037}, {"distance_Å": 3.5, "r²SCAN": 0.076, "LDA": -0.013, "PBE0": 0.051, "ωB97M-V": 0.046, "Hartree–Fock": 0.136, "MP2": 0.079, "CCSD(T)": 0.083, "ZBL": 0.114, "Kr–C": 0.019, "Molière": 0.016}], "closest_approach": {"about": "The turning point of a head-on collision with that energy in the centre-of-mass frame, by interpolating each method's energies.", "values": [{"energy_eV": 1, "distance_Å": {"r²SCAN": 2.208, "LDA": 2.133, "PBE0": 2.224, "ωB97M-V": 2.23, "Hartree–Fock": 2.312, "MP2": 2.251, "CCSD(T)": 2.248, "ZBL": 2.529, "Kr–C": 2.271, "Molière": 2.296}, "formulas'_errors_in_%_of_r²SCAN's_distance": {"ZBL": 14.5, "Kr–C": 2.9, "Molière": 4.0}, "of_the_methods_but_Hartree–Fock": {"spread_in_%_of_r²SCAN's_distance": 5.3, "against_ZBL": "all stop the atoms closer together"}}, {"energy_eV": 3, "distance_Å": {"r²SCAN": 1.924, "LDA": 1.88, "PBE0": 1.927, "ωB97M-V": 1.934, "Hartree–Fock": 1.977, "MP2": 1.941, "CCSD(T)": 1.942, "ZBL": 2.088, "Kr–C": 1.943, "Molière": 1.988}, "formulas'_errors_in_%_of_r²SCAN's_distance": {"ZBL": 8.5, "Kr–C": 1.0, "Molière": 3.3}, "of_the_methods_but_Hartree–Fock": {"spread_in_%_of_r²SCAN's_distance": 3.2, "against_ZBL": "all stop the atoms closer together"}}, {"energy_eV": 10, "distance_Å": {"r²SCAN": 1.602, "LDA": 1.577, "PBE0": 1.602, "ωB97M-V": 1.607, "Hartree–Fock": 1.631, "MP2": 1.61, "CCSD(T)": 1.611, "ZBL": 1.66, "Kr–C": 1.594, "Molière": 1.658}, "formulas'_errors_in_%_of_r²SCAN's_distance": {"ZBL": 3.6, "Kr–C": -0.5, "Molière": 3.5}, "of_the_methods_but_Hartree–Fock": {"spread_in_%_of_r²SCAN's_distance": 2.1, "against_ZBL": "all stop the atoms closer together"}}, {"energy_eV": 30, "distance_Å": {"r²SCAN": 1.288, "LDA": 1.276, "PBE0": 1.289, "ωB97M-V": 1.291, "Hartree–Fock": 1.304, "MP2": 1.294, "CCSD(T)": 1.294, "ZBL": 1.319, "Kr–C": 1.29, "Molière": 1.366}, "formulas'_errors_in_%_of_r²SCAN's_distance": {"ZBL": 2.4, "Kr–C": 0.1, "Molière": 6.0}, "of_the_methods_but_Hartree–Fock": {"spread_in_%_of_r²SCAN's_distance": 1.4, "against_ZBL": "all stop the atoms closer together"}}, {"energy_eV": 100, "distance_Å": {"r²SCAN": 0.982, "LDA": 0.977, "PBE0": 0.983, "ωB97M-V": 0.984, "Hartree–Fock": 0.989, "MP2": 0.985, "CCSD(T)": 0.985, "ZBL": 0.994, "Kr–C": 0.981, "Molière": 1.059}, "formulas'_errors_in_%_of_r²SCAN's_distance": {"ZBL": 1.2, "Kr–C": -0.1, "Molière": 7.8}, "of_the_methods_but_Hartree–Fock": {"spread_in_%_of_r²SCAN's_distance": 0.8, "against_ZBL": "all stop the atoms closer together"}}, {"energy_eV": 300, "distance_Å": {"r²SCAN": 0.751, "LDA": 0.748, "PBE0": 0.751, "ωB97M-V": 0.751, "Hartree–Fock": 0.756, "MP2": 0.752, "CCSD(T)": 0.753, "ZBL": 0.739, "Kr–C": 0.732, "Molière": 0.797}, "formulas'_errors_in_%_of_r²SCAN's_distance": {"ZBL": -1.6, "Kr–C": -2.6, "Molière": 6.1}, "of_the_methods_but_Hartree–Fock": {"spread_in_%_of_r²SCAN's_distance": 0.7, "against_ZBL": "all stop the atoms farther apart"}}, {"energy_eV": 1000, "distance_Å": {"r²SCAN": 0.51, "LDA": 0.508, "PBE0": 0.51, "ωB97M-V": 0.51, "Hartree–Fock": 0.512, "MP2": 0.511, "CCSD(T)": 0.511, "ZBL": 0.506, "Kr–C": 0.503, "Molière": 0.538}, "formulas'_errors_in_%_of_r²SCAN's_distance": {"ZBL": -0.7, "Kr–C": -1.3, "Molière": 5.6}, "of_the_methods_but_Hartree–Fock": {"spread_in_%_of_r²SCAN's_distance": 0.5, "against_ZBL": "all stop the atoms farther apart"}}, {"energy_eV": 3000, "distance_Å": {"r²SCAN": 0.3398, "LDA": 0.3393, "PBE0": 0.3398, "ωB97M-V": 0.34, "Hartree–Fock": 0.3405, "MP2": 0.3401, "CCSD(T)": 0.3402, "ZBL": 0.3386, "Kr–C": 0.3362, "Molière": 0.3444}, "formulas'_errors_in_%_of_r²SCAN's_distance": {"ZBL": -0.4, "Kr–C": -1.1, "Molière": 1.3}, "of_the_methods_but_Hartree–Fock": {"spread_in_%_of_r²SCAN's_distance": 0.3, "against_ZBL": "all stop the atoms farther apart"}}]}, "momentum_transfer_cross_section": {"about": "The classical scattering integral of 1 − cos θ over the impact area, at that energy in the centre-of-mass frame, by our own quadrature. A calculated curve counts only where it's positive, so the pair's attraction is left out. The nuclear stopping is the energy that the moving atom loses to one at rest, integrated over the impact area, and so is that area times half its loss in a head-on collision. It's for the elements' mean masses, and leaves out electronic stopping.", "values": [{"energy_eV": 100, "area_Å²": {"r²SCAN": 3.58, "LDA": 3.54, "PBE0": 3.58, "ωB97M-V": 3.59, "Hartree–Fock": 3.64, "MP2": 3.6, "CCSD(T)": 3.6, "ZBL": 3.7, "Kr–C": 3.6, "Molière": 4.14}, "formulas'_errors_in_%_of_r²SCAN's_area": {"ZBL": 3.3, "Kr–C": 0.5, "Molière": 15.6}, "nuclear_stopping": {"Ne on Ba": {"energy_in_the_laboratory_eV": 115, "eV_Å²": {"r²SCAN": 91.7, "ZBL": 94.8}}, "Ba on Ne": {"energy_in_the_laboratory_eV": 781, "eV_Å²": {"r²SCAN": 624.0, "ZBL": 645.0}}}}, {"energy_eV": 300, "area_Å²": {"r²SCAN": 2.13, "LDA": 2.12, "PBE0": 2.13, "ωB97M-V": 2.14, "Hartree–Fock": 2.16, "MP2": 2.14, "CCSD(T)": 2.14, "ZBL": 2.11, "Kr–C": 2.07, "Molière": 2.45}, "formulas'_errors_in_%_of_r²SCAN's_area": {"ZBL": -0.9, "Kr–C": -2.9, "Molière": 14.9}, "nuclear_stopping": {"Ne on Ba": {"energy_in_the_laboratory_eV": 344, "eV_Å²": {"r²SCAN": 164.0, "ZBL": 162.0}}, "Ba on Ne": {"energy_in_the_laboratory_eV": 2342, "eV_Å²": {"r²SCAN": 1120.0, "ZBL": 1110.0}}}}, {"energy_eV": 1000, "area_Å²": {"r²SCAN": 1.07, "LDA": 1.06, "PBE0": 1.07, "ωB97M-V": 1.07, "Hartree–Fock": 1.08, "MP2": 1.07, "CCSD(T)": 1.08, "ZBL": 1.04, "Kr–C": 1.02, "Molière": 1.2}, "formulas'_errors_in_%_of_r²SCAN's_area": {"ZBL": -2.9, "Kr–C": -4.3, "Molière": 12.2}, "nuclear_stopping": {"Ne on Ba": {"energy_in_the_laboratory_eV": 1147, "eV_Å²": {"r²SCAN": 274.0, "ZBL": 266.0}}, "Ba on Ne": {"energy_in_the_laboratory_eV": 7805, "eV_Å²": {"r²SCAN": 1870.0, "ZBL": 1810.0}}}}, {"energy_eV": 3000, "area_Å²": {"r²SCAN": 0.498, "LDA": 0.496, "PBE0": 0.498, "ωB97M-V": 0.499, "Hartree–Fock": 0.501, "MP2": 0.499, "CCSD(T)": 0.499, "ZBL": 0.49, "Kr–C": 0.484, "Molière": 0.533}, "formulas'_errors_in_%_of_r²SCAN's_area": {"ZBL": -1.6, "Kr–C": -2.7, "Molière": 7.0}, "nuclear_stopping": {"Ne on Ba": {"energy_in_the_laboratory_eV": 3441, "eV_Å²": {"r²SCAN": 383.0, "ZBL": 377.0}}, "Ba on Ne": {"energy_in_the_laboratory_eV": 23416, "eV_Å²": {"r²SCAN": 2610.0, "ZBL": 2560.0}}}}]}, "electronic_states": {"about": "In r²SCAN. The screening is the energy as a share of the bare nuclei's repulsion. The spin is the excess of electrons with one spin over those with the other, or 2S. Where S² is well over S(S + 1), the determinant mixes several spin states, and its spin needn't be the true ground state's. Other methods' spins are given where their lowest configuration's differs. A dipole is positive if the second atom's end is. The next configuration's energy is over the lowest's, and is given only where one that was run lies within 1 eV. It has to differ in its numbers of σ, π, δ or φ electrons, or of doubly filled orbitals.", "values": [{"distance_Å": 0.2, "screening": 0.243, "electrons": "26 σ, 28 π, 12 δ", "spin": 0, "S²": 0.0, "highest_filled_level_eV": -3.18, "dipole_D": 5.39, "starts_tried": 7}, {"distance_Å": 0.25, "screening": 0.187, "electrons": "26 σ, 28 π, 12 δ", "spin": 0, "S²": 0.0, "highest_filled_level_eV": -3.62, "dipole_D": 4.16, "starts_tried": 7}, {"distance_Å": 0.3, "screening": 0.149, "electrons": "26 σ, 28 π, 12 δ", "spin": 0, "S²": 0.0, "highest_filled_level_eV": -3.23, "dipole_D": 1.76, "starts_tried": 14}, {"distance_Å": 0.35, "screening": 0.121, "electrons": "26 σ, 28 π, 12 δ", "spin": 0, "S²": 0.01, "highest_filled_level_eV": -0.49, "dipole_D": 0.65, "spin_in_other_methods": {"Hartree–Fock": 2}, "next_configuration_eV": 0.92, "starts_tried": 17}, {"distance_Å": 0.4, "screening": 0.0982, "electrons": "26 σ, 29 π, 11 δ", "spin": 2, "S²": 2.03, "highest_filled_level_eV": -1.9, "dipole_D": -1.39, "spin_in_other_methods": {"Hartree–Fock": 4}, "next_configuration_eV": 0.1, "starts_tried": 33}, {"distance_Å": 0.45, "screening": 0.0797, "electrons": "26 σ, 30 π, 10 δ", "spin": 4, "S²": 6.01, "highest_filled_level_eV": -2.96, "dipole_D": -1.7, "spin_in_other_methods": {"LDA": 2}, "next_configuration_eV": 0.12, "starts_tried": 22}, {"distance_Å": 0.5, "screening": 0.0655, "electrons": "27 σ, 29 π, 10 δ", "spin": 4, "S²": 6.01, "highest_filled_level_eV": -2.91, "dipole_D": 0.0, "next_configuration_eV": 0.76, "starts_tried": 21}, {"distance_Å": 0.6, "screening": 0.0463, "electrons": "28 σ, 28 π, 10 δ", "spin": 2, "S²": 2.15, "highest_filled_level_eV": -2.55, "dipole_D": 3.97, "next_configuration_eV": 0.04, "starts_tried": 23}, {"distance_Å": 0.7, "screening": 0.0334, "electrons": "30 σ, 28 π, 8 δ", "spin": 0, "S²": 0.0, "highest_filled_level_eV": -2.85, "dipole_D": 4.79, "next_configuration_eV": 0.46, "starts_tried": 17}, {"distance_Å": 0.8, "screening": 0.0234, "electrons": "30 σ, 28 π, 8 δ", "spin": 0, "S²": 0.0, "highest_filled_level_eV": -3.06, "dipole_D": 4.33, "next_configuration_eV": 0.24, "starts_tried": 15}, {"distance_Å": 0.9, "screening": 0.0163, "electrons": "30 σ, 28 π, 8 δ", "spin": 0, "S²": 0.0, "highest_filled_level_eV": -3.1, "dipole_D": 3.41, "next_configuration_eV": 0.1, "starts_tried": 14}, {"distance_Å": 1.0, "screening": 0.0115, "electrons": "30 σ, 28 π, 8 δ", "spin": 0, "S²": 0.0, "highest_filled_level_eV": -3.12, "dipole_D": 2.38, "next_configuration_eV": 0.04, "starts_tried": 14}, {"distance_Å": 1.1, "screening": 0.00829, "electrons": "30 σ, 28 π, 8 δ", "spin": 0, "S²": 0.0, "highest_filled_level_eV": -3.12, "dipole_D": 1.46, "next_configuration_eV": 0.13, "starts_tried": 14}, {"distance_Å": 1.2, "screening": 0.00615, "electrons": "30 σ, 28 π, 8 δ", "spin": 0, "S²": 0.0, "highest_filled_level_eV": -3.12, "dipole_D": 0.74, "next_configuration_eV": 0.28, "starts_tried": 12}, {"distance_Å": 1.3, "screening": 0.00464, "electrons": "30 σ, 28 π, 8 δ", "spin": 0, "S²": 0.0, "highest_filled_level_eV": -3.11, "dipole_D": 0.22, "next_configuration_eV": 0.43, "starts_tried": 12}, {"distance_Å": 1.4, "screening": 0.00353, "electrons": "30 σ, 28 π, 8 δ", "spin": 0, "S²": 0.0, "highest_filled_level_eV": -3.09, "dipole_D": -0.13, "next_configuration_eV": 0.54, "starts_tried": 12}, {"distance_Å": 1.5, "screening": 0.00267, "electrons": "30 σ, 28 π, 8 δ", "spin": 0, "S²": 0.0, "highest_filled_level_eV": -3.07, "dipole_D": -0.38, "next_configuration_eV": 0.61, "starts_tried": 12}, {"distance_Å": 1.6, "screening": 0.002, "electrons": "30 σ, 28 π, 8 δ", "spin": 0, "S²": 0.0, "highest_filled_level_eV": -3.05, "dipole_D": -0.55, "next_configuration_eV": 0.63, "starts_tried": 12}, {"distance_Å": 1.8, "screening": 0.00108, "electrons": "30 σ, 28 π, 8 δ", "spin": 0, "S²": 0.0, "highest_filled_level_eV": -3.03, "dipole_D": -0.79, "next_configuration_eV": 0.61, "starts_tried": 12}, {"distance_Å": 2.0, "screening": 0.000555, "electrons": "30 σ, 28 π, 8 δ", "spin": 0, "S²": 0.0, "highest_filled_level_eV": -3.03, "dipole_D": -0.99, "next_configuration_eV": 0.55, "starts_tried": 12}, {"distance_Å": 2.2, "screening": 0.000281, "electrons": "30 σ, 28 π, 8 δ", "spin": 0, "S²": 0.0, "highest_filled_level_eV": -3.03, "dipole_D": -1.17, "next_configuration_eV": 0.51, "starts_tried": 12}, {"distance_Å": 2.4, "screening": 0.000147, "electrons": "30 σ, 28 π, 8 δ", "spin": 0, "S²": 0.0, "highest_filled_level_eV": -3.05, "dipole_D": -1.31, "next_configuration_eV": 0.47, "starts_tried": 12}, {"distance_Å": 2.6, "screening": 8.59e-05, "electrons": "30 σ, 28 π, 8 δ", "spin": 0, "S²": 0.0, "highest_filled_level_eV": -3.07, "dipole_D": -1.39, "next_configuration_eV": 0.46, "starts_tried": 12}, {"distance_Å": 2.8, "screening": 5.94e-05, "electrons": "30 σ, 28 π, 8 δ", "spin": 0, "S²": 0.0, "highest_filled_level_eV": -3.1, "dipole_D": -1.39, "next_configuration_eV": 0.46, "starts_tried": 12}, {"distance_Å": 3.0, "screening": 4.74e-05, "electrons": "30 σ, 28 π, 8 δ", "spin": 0, "S²": 0.0, "highest_filled_level_eV": -3.13, "dipole_D": -1.31, "next_configuration_eV": 0.46, "starts_tried": 12}, {"distance_Å": 3.25, "screening": 3.92e-05, "electrons": "30 σ, 28 π, 8 δ", "spin": 0, "S²": 0.0, "highest_filled_level_eV": -3.16, "dipole_D": -1.13, "next_configuration_eV": 0.45, "starts_tried": 12}, {"distance_Å": 3.5, "screening": 3.3e-05, "electrons": "30 σ, 28 π, 8 δ", "spin": 0, "S²": 0.0, "highest_filled_level_eV": -3.19, "dipole_D": -0.92, "next_configuration_eV": 0.46, "starts_tried": 12}]}, "convergence_with_the_basis": [{"distance_Å": 0.35, "r²SCAN_eV": {"double_zeta": 2833.6, "triple_zeta": 2792.6, "quadruple_zeta": 2783.4}, "triple_over_quadruple_in_%": 0.3}, {"distance_Å": 0.8, "r²SCAN_eV": {"double_zeta": 239.7, "triple_zeta": 236.0, "quadruple_zeta": 235.6}, "triple_over_quadruple_in_%": 0.2}, {"distance_Å": 1.3, "r²SCAN_eV": {"double_zeta": 29.33, "triple_zeta": 28.78, "quadruple_zeta": 28.67}, "triple_over_quadruple_in_%": 0.4}, {"distance_Å": 2.0, "r²SCAN_eV": {"double_zeta": 2.268, "triple_zeta": 2.236, "quadruple_zeta": 2.238}, "triple_over_quadruple_in_%": -0.1}], "against_VASP": {"about": "How close VASP's PAW files can come. These are other runs than those above: r²SCAN without spin and with Fermi smearing of 0.3 eV, for the pair and its atoms, so that both codes treat spin and occupations alike. The values are free energies. VASP had its PBE-made files, a cubic box of 11 Å and the stated cutoff. Its error is against PySCF with all electrons, and includes those of its frozen cores, its overlapping spheres, its cutoff and its box, and that of PySCF's basis. The box's reached 3.5% in tests with Cs, at 3 eV. VASP's error is given as a percentage only where the all-electron repulsion is over 3 eV. A null is a run that didn't converge or finish, as VASP's may not where its spheres overlap far.", "values": [{"distance_Å": 0.8, "all_electrons_eV": 235.9, "VASP_eV": {"Ne and Ba_sv at 400 eV": 311.1, "Ne_GW and Ba_sv_GW at 900 eV": 253.4}, "error_in_%": {"Ne and Ba_sv at 400 eV": 31.9, "Ne_GW and Ba_sv_GW at 900 eV": 7.4}}, {"distance_Å": 0.9, "all_electrons_eV": 145.6, "VASP_eV": {"Ne and Ba_sv at 400 eV": 211.0, "Ne_GW and Ba_sv_GW at 900 eV": 159.5}, "error_in_%": {"Ne and Ba_sv at 400 eV": 44.9, "Ne_GW and Ba_sv_GW at 900 eV": 9.5}}, {"distance_Å": 1.0, "all_electrons_eV": 92.28, "VASP_eV": {"Ne and Ba_sv at 400 eV": 142.3, "Ne_GW and Ba_sv_GW at 900 eV": 100.2}, "error_in_%": {"Ne and Ba_sv at 400 eV": 54.2, "Ne_GW and Ba_sv_GW at 900 eV": 8.6}}, {"distance_Å": 1.1, "all_electrons_eV": 60.58, "VASP_eV": {"Ne and Ba_sv at 400 eV": 95.03, "Ne_GW and Ba_sv_GW at 900 eV": 64.05}, "error_in_%": {"Ne and Ba_sv at 400 eV": 56.9, "Ne_GW and Ba_sv_GW at 900 eV": 5.7}}, {"distance_Å": 1.2, "all_electrons_eV": 41.17, "VASP_eV": {"Ne and Ba_sv at 400 eV": 62.8, "Ne_GW and Ba_sv_GW at 900 eV": 42.4}, "error_in_%": {"Ne and Ba_sv at 400 eV": 52.5, "Ne_GW and Ba_sv_GW at 900 eV": 3.0}}, {"distance_Å": 1.3, "all_electrons_eV": 28.72, "VASP_eV": {"Ne and Ba_sv at 400 eV": 41.17, "Ne_GW and Ba_sv_GW at 900 eV": 29.12}, "error_in_%": {"Ne and Ba_sv at 400 eV": 43.3, "Ne_GW and Ba_sv_GW at 900 eV": 1.4}}, {"distance_Å": 1.4, "all_electrons_eV": 20.29, "VASP_eV": {"Ne and Ba_sv at 400 eV": 26.96, "Ne_GW and Ba_sv_GW at 900 eV": 20.46}, "error_in_%": {"Ne and Ba_sv at 400 eV": 32.8, "Ne_GW and Ba_sv_GW at 900 eV": 0.8}}, {"distance_Å": 1.5, "all_electrons_eV": 14.36, "VASP_eV": {"Ne and Ba_sv at 400 eV": 17.8, "Ne_GW and Ba_sv_GW at 900 eV": 14.45}, "error_in_%": {"Ne and Ba_sv at 400 eV": 24.0, "Ne_GW and Ba_sv_GW at 900 eV": 0.7}}, {"distance_Å": 1.6, "all_electrons_eV": 10.1, "VASP_eV": {"Ne and Ba_sv at 400 eV": 11.91, "Ne_GW and Ba_sv_GW at 900 eV": 10.16}, "error_in_%": {"Ne and Ba_sv at 400 eV": 18.0, "Ne_GW and Ba_sv_GW at 900 eV": 0.7}}, {"distance_Å": 1.8, "all_electrons_eV": 4.849, "VASP_eV": {"Ne and Ba_sv at 400 eV": 5.439, "Ne_GW and Ba_sv_GW at 900 eV": 4.877}, "error_in_%": {"Ne and Ba_sv at 400 eV": 12.2, "Ne_GW and Ba_sv_GW at 900 eV": 0.6}}, {"distance_Å": 2.0, "all_electrons_eV": 2.246, "VASP_eV": {"Ne and Ba_sv at 400 eV": 2.456, "Ne_GW and Ba_sv_GW at 900 eV": 2.254}}]}, "notes_on_the_results": {"doubts": ["At 0.35 Å the outermost electron's level is bound by under 1 eV, if at all, so the basis may hold it too tightly."]}, "run_times": ["a free atom's levels in PySCF, in r²SCAN and then Hartree–Fock, to choose its frozen core, 2 runs (1 atoms): 2 to 6 s each on 16 vCPUs (AMD EPYC).", "all-electron runs of a free atom in PySCF: a search of its configurations in r²SCAN, and then LDA, PBE0, ωB97M-V, Hartree–Fock, MP2 and CCSD(T), 2 runs (1 atoms): 15 to 151 s each on 16 vCPUs (AMD EPYC).", "all-electron runs of the pair at each distance in PySCF: a search of its configurations in r²SCAN, and then LDA, PBE0, ωB97M-V, Hartree–Fock, MP2 and CCSD(T) (2 atoms): 4,816 s on 32 vCPUs (AMD EPYC).", "a search of the pair's configurations, in all-electron Hartree–Fock in PySCF (2 atoms): 705 s on 16 vCPUs (AMD EPYC).", "all-electron r²SCAN single points without spin in PySCF, of the pair and its atoms (2 atoms): 64 s on 16 vCPUs (AMD EPYC)."]}